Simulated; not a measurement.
{"formula": "Na3TcCl7", "space_group": "Cm", "property": "effective masses", "method": {"name": "r²SCAN+rVV10 without spin–orbit coupling or phonons, as the bare bands' conductivity masses, averaged over each edge's carriers at 300 K", "program": "The DFT code and BoltzTraP2 26.3.1"}, "notes": ["A carrier's mass is the harmonic mean over directions.", "The distance to the next band is the least at one k-point, among the states within 0.1 eV of the edge.", "The moments are held in their order, which a real crystal may have lost at 300 K. Another order, even of nearly the same energy, can halve or double a heavy mass.", "Values are capped at 50 mₑ. A heavier mass is only rough, and the interpolation's noise can make it far too light.", "The remaining notes are on the crystal's structure and ground state.", "Without a U, the gap in r²SCAN+rVV10 of a compound with moments on an open d shell can be several times too narrow.", "r²SCAN+rVV10 can choose the wrong magnetic order, or give one to a crystal that really has none."], "caution": "Some of these results are doubtful; see the notes after them.", "structure": {"cell": {"a": 10.66, "b": 8.549, "c": 6.602, "beta": 94.81}, "sites": [["Na", "2a", 0, 0, 0], ["Na", "4b", 0.172, 0.2682, 0.4744], ["Tc", "2a", 0.657, 0, 0.9721], ["Cl", "2a", 0.0748, 0, 0.3899], ["Cl", "2a", 0.5316, 0, 0.2486], ["Cl", "2a", 0.7928, 0, 0.6965], ["Cl", "4b", 0.03, 0.3045, 0.8035], ["Cl", "4b", 0.2884, 0.3042, 0.1246]], "relaxed_in": "r²SCAN+rVV10", "starting_structure": "a calculated one from the Alexandria database"}, "values": {"electron_mass_mₑ": "over 50", "electron_masses_by_direction_mₑ": {"at 16° from a": "over 50", "along b": "over 50", "at 16° from the normal to the ab plane": "over 50"}, "electron_density_of_states_mass_mₑ": 19, "effective_density_of_conduction_states_at_300_K_per_cm3": 2.1e+21, "distance_to_the_next_conduction_band_of_its_spin_eV": 0.0, "hole_mass_mₑ": "over 50", "hole_masses_by_direction_mₑ": {"along b": 30, "at 22° from [101]": "over 50", "at 5° from [10−1]": "over 50"}, "hole_density_of_states_mass_mₑ": 14, "effective_density_of_valence_states_at_300_K_per_cm3": 1.2e+21, "distance_to_the_next_valence_band_of_its_spin_eV": 0.09}, "ground_state": {"method": "r²SCAN+rVV10", "program": "dft", "energy_above_hull_meV_per_atom": 79, "magnetic_order": "antiferromagnetic"}, "notes_on_the_results": {"notes": ["Electrons: 69 mₑ at 16° from a, 70 along b and 140 at 16° from the normal to the ab plane, with a harmonic mean of 84. Their density-of-states mass, with all bands and valleys, is 19.2 mₑ. At the edge's own wavevector, the next band of its spin lies 0.05 eV higher. Among the states within 0.1 eV of the edge, that vertical distance falls to zero.", "Holes: 29.9 mₑ along b, 69 at 22° from [101] and 380 at 5° from [10−1], with a harmonic mean of 59. Their density-of-states mass, with all bands and valleys, is 13.5 mₑ. At the edge's own wavevector, the next band of its spin lies 0.19 eV lower. Among the states within 0.1 eV of the edge, that vertical distance falls to about 0.09 eV.", "The magnetic cell is twice as large as the crystal's primitive cell. That folds the bands, so the next band can be the same one, brought from another wavevector."], "on_the_method": {"known_error": "We have no test on magnets or on bands as narrow as its electrons' and holes', whose masses depend strongly on the functional, and whose real carriers often hop as small polarons."}}, "run_times": {"this_property": ["r²SCAN+rVV10 single point with band energies, 4 runs (22 atoms, 72 k-points, spin-polarised): from 57 s (bands at 32 k-points) to 4.2 min (bands at 320 k-points) on 16 vCPUs (Intel Xeon), summing to 10 min.", "BoltzTraP2, band interpolation and Boltzmann transport (22 atoms, 18 bands, 37 irreducible k-points): 6 s on 4 vCPUs (AMD EPYC).", "Together these used 2.7 vCPU-hours."]}}